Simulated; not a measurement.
{"series": "Single H atoms in oxygen vacancies in amorphous In–Sn oxide (In:Sn = 1:1)", "what_changes": "the site, named by the metals about the O that was taken out", "about": "These values are gathered from the members' own records, and the series may have further members that aren't given here. A pair of members is compared in the methods that have both. The methods disagree on it if two put it in opposite orders, each by more than any stated margin, and it's otherwise too close to tell if one is within that margin. Signs are counted likewise. A percentage is null where the mean size is within the margin. Agreement between methods doesn't show that they're right.", "quantities": [{"quantity": "the level (+1/−1) from the conduction edge, in eV", "methods_and_checks": ["Plane-wave PAW DFT, in periodic amorphous cells of 52 to 72 metal atoms that a learned potential quenched and r²SCAN relaxed. r²SCAN found the structures, and the hybrids are single points there. DD-PBE0 has 1/ε∞ of exact exchange, and HISS is a double range-separated hybrid. \"HSE06, relaxed\" is no single point, but has each structure converged again in HSE06. At each charge DFT relaxed starting structures about the site, and for a full shell that stayed there a learned potential proposed more. The lowest form at the site was taken, which needn't be the lowest in the cell. Where hops were searched, it then settled, step by step, into any lower minimum that it reaches with its electrons kept, either over less than 0.2 eV or, if that minimum is no hop away, by a way no higher than its lowest hop. Values are for the settled form unless they say otherwise. Only forms with the H on metal were searched, and a hydroxyl beside trapped electrons may lie lower, as one did by 1.1 eV in r²SCAN in a cell of amorphous SnO₂. Further electrons count as the defect's if a metal within 4.2 Å of the H has a good share of them, so their trap may be a new bond beside it. Some starts at −1 moved metals, an O or the H by 1 to 3 Å to make room for one, and how fast such a form arises is unknown. The learned potential followed up only the first round of those starts, and only where that gave a new or lower form. A formation energy has the Fermi level at the conduction edge, counts O from ½O₂ and H from ½H₂ at rest, and has Kumagai and Oba's correction for a charge's images. A level (q/q′) is the Fermi level at which those charges tie. Levels are counted from the same method's conduction edge in the perfect cell, with its atoms at rest, so a negative one is in the gap and a positive one in the band. A site that has no such form, as one that traps nothing, has no value. A random sample of defects was repeated, across some tens of amorphous oxides of In or Sn with various other cations. From each method's conduction edge, 136 levels lay on average 0.53 eV higher in r²SCAN than in the RPA with G₀W₀'s edge, and 0.38 higher in HSE06 (20 and 14% of G₀W₀'s gap). DD-PBE0's and HISS's differed from the RPA's by 2 and 4% of it (root mean squares), though their gaps are 19 and 23% wider. None of those was a one-electron level, or that of a hydroxyl's own search. Shallow forms may ionise in a larger cell. Nothing that this method gives for defects in this film has been checked against measurements. Against six measured amorphous oxides with Sn or Mg, HSE06's gaps were on average 31% too narrow, and HISS's and DD-PBE0's 12 and 15% off (root mean squares). What follows is of the same method in oxides of In, Ga and Zn alone. We found no measured thermodynamic level or formation energy of this defect in an amorphous film, so those and their trends with composition are unchecked. In crystalline ZnO, r²SCAN makes H on an O site a shallow donor, as is observed. Five of hydrogen's harmonic wavenumbers in crystalline ZnO and In₂O₃ were 5.3% from measured ones in r²SCAN (root mean square, with the stretches' anharmonicity taken out), which just misses our bar of 5%. This defect's two were 8% low and 5% high. HSE06's gap of amorphous InGaZnO₄ is 21% under measured ones, and DD-PBE0's and HISS's are 8 to 9% over."], "members": [{"member": "cell 1, site 144 (InSn2)", "note": "Its trapped form is shallow in r²SCAN.", "r²SCAN": 0.99, "HSE06": 0.81, "DD-PBE0": 0.5, "HISS": 0.47, "HSE06, relaxed": 0.75}, {"member": "cell 2, site 89 (In2Sn2)", "note": "Its trapped form is shallow in r²SCAN.", "r²SCAN": 0.75, "HSE06": 0.7, "DD-PBE0": 0.39, "HISS": 0.5, "HSE06, relaxed": 0.65}, {"member": "cell 3, site 137 (In2Sn2)", "r²SCAN": 0.68, "HSE06": 0.61, "DD-PBE0": 0.3, "HISS": 0.37, "HSE06, relaxed": 0.57}, {"member": "cell 4, site 80 (In2Sn2)", "note": "Its trapped form is shallow in r²SCAN.", "r²SCAN": 1.44, "HSE06": 1.26, "DD-PBE0": 0.95, "HISS": 0.95}, {"member": "cell 5, site 84 (In2Sn)", "note": "Its trapped form is shallow in r²SCAN.", "r²SCAN": 1.25, "HSE06": 1.09, "DD-PBE0": 0.78, "HISS": 0.72}, {"member": "cell 6, site 95 (In2Sn)", "note": "Its trapped form is shallow in r²SCAN.", "r²SCAN": 0.65, "HSE06": 0.45, "DD-PBE0": 0.14, "HISS": 0.07, "HSE06, relaxed": 0.4}], "agreement": {"margin": 0.05, "all methods": {"on_each_member's_sign": {"agree": 6, "disagree": 0}, "on_each_pair's_order": {"agree": 13, "disagree": 0, "too_close_to_tell": 2}}, "HSE06 against r²SCAN": {"on_each_member's_sign": {"agree": 6, "disagree": 0}, "on_each_pair's_order": {"agree": 14, "disagree": 0, "too_close_to_tell": 1}, "mean_difference": -0.14, "mean_absolute_difference_as_percent_of_the_mean_size": 14.6, "mean_absolute_difference_in_changes_between_members_as_percent_of_their_mean_size": 18.6}, "DD-PBE0 against r²SCAN": {"on_each_member's_sign": {"agree": 6, "disagree": 0}, "on_each_pair's_order": {"agree": 14, "disagree": 0, "too_close_to_tell": 1}, "mean_difference": -0.45, "mean_absolute_difference_as_percent_of_the_mean_size": 46.9, "mean_absolute_difference_in_changes_between_members_as_percent_of_their_mean_size": 18.6}, "HISS against r²SCAN": {"on_each_member's_sign": {"agree": 6, "disagree": 0}, "on_each_pair's_order": {"agree": 13, "disagree": 0, "too_close_to_tell": 2}, "mean_difference": -0.447, "mean_absolute_difference_as_percent_of_the_mean_size": 46.5, "mean_absolute_difference_in_changes_between_members_as_percent_of_their_mean_size": 39.7}, "HSE06, relaxed against r²SCAN": {"on_each_member's_sign": {"agree": 4, "disagree": 0}, "on_each_pair's_order": {"agree": 5, "disagree": 0, "too_close_to_tell": 1}, "mean_difference": -0.175, "mean_absolute_difference_as_percent_of_the_mean_size": 22.8, "mean_absolute_difference_in_changes_between_members_as_percent_of_their_mean_size": 53.2}}}, {"quantity": "the level (+1/−1) from the conduction edge once each charge has made the most downhill of its lowest few hops, if any, in eV", "methods_and_checks": ["Plane-wave PAW DFT, in periodic amorphous cells of 52 to 72 metal atoms that a learned potential quenched and r²SCAN relaxed. r²SCAN found the structures, and the hybrids are single points there. DD-PBE0 has 1/ε∞ of exact exchange, and HISS is a double range-separated hybrid. \"HSE06, relaxed\" is no single point, but has each structure converged again in HSE06. At each charge DFT relaxed starting structures about the site, and for a full shell that stayed there a learned potential proposed more. The lowest form at the site was taken, which needn't be the lowest in the cell. Where hops were searched, it then settled, step by step, into any lower minimum that it reaches with its electrons kept, either over less than 0.2 eV or, if that minimum is no hop away, by a way no higher than its lowest hop. Values are for the settled form unless they say otherwise. Only forms with the H on metal were searched, and a hydroxyl beside trapped electrons may lie lower, as one did by 1.1 eV in r²SCAN in a cell of amorphous SnO₂. Further electrons count as the defect's if a metal within 4.2 Å of the H has a good share of them, so their trap may be a new bond beside it. Some starts at −1 moved metals, an O or the H by 1 to 3 Å to make room for one, and how fast such a form arises is unknown. The learned potential followed up only the first round of those starts, and only where that gave a new or lower form. A formation energy has the Fermi level at the conduction edge, counts O from ½O₂ and H from ½H₂ at rest, and has Kumagai and Oba's correction for a charge's images. A level (q/q′) is the Fermi level at which those charges tie. Levels are counted from the same method's conduction edge in the perfect cell, with its atoms at rest, so a negative one is in the gap and a positive one in the band. A site that has no such form, as one that traps nothing, has no value. A random sample of defects was repeated, across some tens of amorphous oxides of In or Sn with various other cations. From each method's conduction edge, 136 levels lay on average 0.53 eV higher in r²SCAN than in the RPA with G₀W₀'s edge, and 0.38 higher in HSE06 (20 and 14% of G₀W₀'s gap). DD-PBE0's and HISS's differed from the RPA's by 2 and 4% of it (root mean squares), though their gaps are 19 and 23% wider. None of those was a one-electron level, or that of a hydroxyl's own search. Shallow forms may ionise in a larger cell. Nothing that this method gives for defects in this film has been checked against measurements. Against six measured amorphous oxides with Sn or Mg, HSE06's gaps were on average 31% too narrow, and HISS's and DD-PBE0's 12 and 15% off (root mean squares). What follows is of the same method in oxides of In, Ga and Zn alone. We found no measured thermodynamic level or formation energy of this defect in an amorphous film, so those and their trends with composition are unchecked. In crystalline ZnO, r²SCAN makes H on an O site a shallow donor, as is observed. Five of hydrogen's harmonic wavenumbers in crystalline ZnO and In₂O₃ were 5.3% from measured ones in r²SCAN (root mean square, with the stretches' anharmonicity taken out), which just misses our bar of 5%. This defect's two were 8% low and 5% high. HSE06's gap of amorphous InGaZnO₄ is 21% under measured ones, and DD-PBE0's and HISS's are 8 to 9% over."], "members": [{"member": "cell 1, site 144 (InSn2)", "note": "Its trapped form is shallow in r²SCAN.", "r²SCAN": 1.44, "HSE06": 1.27, "DD-PBE0": 0.95, "HISS": 0.83, "HSE06, relaxed": 1.21}, {"member": "cell 2, site 89 (In2Sn2)", "note": "Its trapped form is shallow in r²SCAN.", "r²SCAN": 0.91, "HSE06": 0.86, "DD-PBE0": 0.55, "HISS": 0.51, "HSE06, relaxed": 0.82}, {"member": "cell 3, site 137 (In2Sn2)", "r²SCAN": 0.97, "HSE06": 0.96, "DD-PBE0": 0.65, "HISS": 0.69}, {"member": "cell 4, site 80 (In2Sn2)", "note": "Its trapped form is shallow in r²SCAN.", "r²SCAN": 1.71, "HSE06": 1.64, "DD-PBE0": 1.33, "HISS": 1.31}, {"member": "cell 5, site 84 (In2Sn)", "note": "Its trapped form is shallow in r²SCAN.", "r²SCAN": 1.7, "HSE06": 1.67, "DD-PBE0": 1.36, "HISS": 1.31}, {"member": "cell 6, site 95 (In2Sn)", "note": "Its trapped form is shallow in r²SCAN.", "r²SCAN": 0.96, "HSE06": 0.77, "DD-PBE0": 0.45, "HISS": 0.28, "HSE06, relaxed": 0.71}], "agreement": {"margin": 0.05, "all methods": {"on_each_member's_sign": {"agree": 6, "disagree": 0}, "on_each_pair's_order": {"agree": 12, "disagree": 0, "too_close_to_tell": 3}}, "HSE06 against r²SCAN": {"on_each_member's_sign": {"agree": 6, "disagree": 0}, "on_each_pair's_order": {"agree": 12, "disagree": 0, "too_close_to_tell": 3}, "mean_difference": -0.0867, "mean_absolute_difference_as_percent_of_the_mean_size": 6.8, "mean_absolute_difference_in_changes_between_members_as_percent_of_their_mean_size": 20.0}, "DD-PBE0 against r²SCAN": {"on_each_member's_sign": {"agree": 6, "disagree": 0}, "on_each_pair's_order": {"agree": 12, "disagree": 0, "too_close_to_tell": 3}, "mean_difference": -0.4, "mean_absolute_difference_as_percent_of_the_mean_size": 31.2, "mean_absolute_difference_in_changes_between_members_as_percent_of_their_mean_size": 21.2}, "HISS against r²SCAN": {"on_each_member's_sign": {"agree": 6, "disagree": 0}, "on_each_pair's_order": {"agree": 12, "disagree": 0, "too_close_to_tell": 3}, "mean_difference": -0.46, "mean_absolute_difference_as_percent_of_the_mean_size": 35.9, "mean_absolute_difference_in_changes_between_members_as_percent_of_their_mean_size": 39.8}, "HSE06, relaxed against r²SCAN": {"on_each_member's_sign": {"agree": 3, "disagree": 0}, "on_each_pair's_order": {"agree": 2, "disagree": 0, "too_close_to_tell": 1}, "mean_difference": -0.19, "mean_absolute_difference_as_percent_of_the_mean_size": 17.2, "mean_absolute_difference_in_changes_between_members_as_percent_of_their_mean_size": 30.2}}}, {"quantity": "the formation energy at charge +1, in eV", "methods_and_checks": ["Plane-wave PAW DFT, in periodic amorphous cells of 52 to 72 metal atoms that a learned potential quenched and r²SCAN relaxed. r²SCAN found the structures, and the hybrids are single points there. DD-PBE0 has 1/ε∞ of exact exchange, and HISS is a double range-separated hybrid. \"HSE06, relaxed\" is no single point, but has each structure converged again in HSE06. At each charge DFT relaxed starting structures about the site, and for a full shell that stayed there a learned potential proposed more. The lowest form at the site was taken, which needn't be the lowest in the cell. Where hops were searched, it then settled, step by step, into any lower minimum that it reaches with its electrons kept, either over less than 0.2 eV or, if that minimum is no hop away, by a way no higher than its lowest hop. Values are for the settled form unless they say otherwise. Only forms with the H on metal were searched, and a hydroxyl beside trapped electrons may lie lower, as one did by 1.1 eV in r²SCAN in a cell of amorphous SnO₂. Further electrons count as the defect's if a metal within 4.2 Å of the H has a good share of them, so their trap may be a new bond beside it. Some starts at −1 moved metals, an O or the H by 1 to 3 Å to make room for one, and how fast such a form arises is unknown. The learned potential followed up only the first round of those starts, and only where that gave a new or lower form. A formation energy has the Fermi level at the conduction edge, counts O from ½O₂ and H from ½H₂ at rest, and has Kumagai and Oba's correction for a charge's images. A level (q/q′) is the Fermi level at which those charges tie. Levels are counted from the same method's conduction edge in the perfect cell, with its atoms at rest, so a negative one is in the gap and a positive one in the band. A site that has no such form, as one that traps nothing, has no value. A random sample of defects was repeated, across some tens of amorphous oxides of In or Sn with various other cations. From each method's conduction edge, 136 levels lay on average 0.53 eV higher in r²SCAN than in the RPA with G₀W₀'s edge, and 0.38 higher in HSE06 (20 and 14% of G₀W₀'s gap). DD-PBE0's and HISS's differed from the RPA's by 2 and 4% of it (root mean squares), though their gaps are 19 and 23% wider. None of those was a one-electron level, or that of a hydroxyl's own search. Shallow forms may ionise in a larger cell. Nothing that this method gives for defects in this film has been checked against measurements. Against six measured amorphous oxides with Sn or Mg, HSE06's gaps were on average 31% too narrow, and HISS's and DD-PBE0's 12 and 15% off (root mean squares). What follows is of the same method in oxides of In, Ga and Zn alone. We found no measured thermodynamic level or formation energy of this defect in an amorphous film, so those and their trends with composition are unchecked. In crystalline ZnO, r²SCAN makes H on an O site a shallow donor, as is observed. Five of hydrogen's harmonic wavenumbers in crystalline ZnO and In₂O₃ were 5.3% from measured ones in r²SCAN (root mean square, with the stretches' anharmonicity taken out), which just misses our bar of 5%. This defect's two were 8% low and 5% high. HSE06's gap of amorphous InGaZnO₄ is 21% under measured ones, and DD-PBE0's and HISS's are 8 to 9% over."], "members": [{"member": "cell 1, site 144 (InSn2)", "r²SCAN": 2.43, "HSE06": 2.45, "DD-PBE0": 2.76, "HISS": 3.1, "HSE06, relaxed": 2.51}, {"member": "cell 2, site 89 (In2Sn2)", "r²SCAN": 2.94, "HSE06": 2.72, "DD-PBE0": 3.04, "HISS": 3.17, "HSE06, relaxed": 2.78}, {"member": "cell 3, site 137 (In2Sn2)", "r²SCAN": 3.01, "HSE06": 2.94, "DD-PBE0": 3.26, "HISS": 3.58, "HSE06, relaxed": 2.97}, {"member": "cell 4, site 80 (In2Sn2)", "r²SCAN": 2.69, "HSE06": 2.59, "DD-PBE0": 2.91, "HISS": 3.23, "HSE06, relaxed": 2.64}, {"member": "cell 5, site 84 (In2Sn)", "r²SCAN": 1.93, "HSE06": 1.96, "DD-PBE0": 2.28, "HISS": 2.7, "HSE06, relaxed": 2.0}, {"member": "cell 6, site 95 (In2Sn)", "r²SCAN": 3.24, "HSE06": 3.24, "DD-PBE0": 3.56, "HISS": 3.92, "HSE06, relaxed": 3.26}], "agreement": {"margin": 0.05, "all methods": {"on_each_member's_sign": {"agree": 6, "disagree": 0}, "on_each_pair's_order": {"agree": 14, "disagree": 1}}, "HSE06 against r²SCAN": {"on_each_member's_sign": {"agree": 6, "disagree": 0}, "on_each_pair's_order": {"agree": 15, "disagree": 0}, "mean_difference": -0.0567, "mean_absolute_difference_as_percent_of_the_mean_size": 2.7, "mean_absolute_difference_in_changes_between_members_as_percent_of_their_mean_size": 19.7}, "DD-PBE0 against r²SCAN": {"on_each_member's_sign": {"agree": 6, "disagree": 0}, "on_each_pair's_order": {"agree": 15, "disagree": 0}, "mean_difference": 0.262, "mean_absolute_difference_as_percent_of_the_mean_size": 9.7, "mean_absolute_difference_in_changes_between_members_as_percent_of_their_mean_size": 19.3}, "HISS against r²SCAN": {"on_each_member's_sign": {"agree": 6, "disagree": 0}, "on_each_pair's_order": {"agree": 14, "disagree": 1}, "mean_difference": 0.577, "mean_absolute_difference_as_percent_of_the_mean_size": 21.3, "mean_absolute_difference_in_changes_between_members_as_percent_of_their_mean_size": 37.7}, "HSE06, relaxed against r²SCAN": {"on_each_member's_sign": {"agree": 6, "disagree": 0}, "on_each_pair's_order": {"agree": 15, "disagree": 0}, "mean_difference": -0.0133, "mean_absolute_difference_as_percent_of_the_mean_size": 2.6, "mean_absolute_difference_in_changes_between_members_as_percent_of_their_mean_size": 19.0}}}, {"quantity": "the formation energy at charge −1, in eV", "methods_and_checks": ["Plane-wave PAW DFT, in periodic amorphous cells of 52 to 72 metal atoms that a learned potential quenched and r²SCAN relaxed. r²SCAN found the structures, and the hybrids are single points there. DD-PBE0 has 1/ε∞ of exact exchange, and HISS is a double range-separated hybrid. \"HSE06, relaxed\" is no single point, but has each structure converged again in HSE06. At each charge DFT relaxed starting structures about the site, and for a full shell that stayed there a learned potential proposed more. The lowest form at the site was taken, which needn't be the lowest in the cell. Where hops were searched, it then settled, step by step, into any lower minimum that it reaches with its electrons kept, either over less than 0.2 eV or, if that minimum is no hop away, by a way no higher than its lowest hop. Values are for the settled form unless they say otherwise. Only forms with the H on metal were searched, and a hydroxyl beside trapped electrons may lie lower, as one did by 1.1 eV in r²SCAN in a cell of amorphous SnO₂. Further electrons count as the defect's if a metal within 4.2 Å of the H has a good share of them, so their trap may be a new bond beside it. Some starts at −1 moved metals, an O or the H by 1 to 3 Å to make room for one, and how fast such a form arises is unknown. The learned potential followed up only the first round of those starts, and only where that gave a new or lower form. A formation energy has the Fermi level at the conduction edge, counts O from ½O₂ and H from ½H₂ at rest, and has Kumagai and Oba's correction for a charge's images. A level (q/q′) is the Fermi level at which those charges tie. Levels are counted from the same method's conduction edge in the perfect cell, with its atoms at rest, so a negative one is in the gap and a positive one in the band. A site that has no such form, as one that traps nothing, has no value. A random sample of defects was repeated, across some tens of amorphous oxides of In or Sn with various other cations. From each method's conduction edge, 136 levels lay on average 0.53 eV higher in r²SCAN than in the RPA with G₀W₀'s edge, and 0.38 higher in HSE06 (20 and 14% of G₀W₀'s gap). DD-PBE0's and HISS's differed from the RPA's by 2 and 4% of it (root mean squares), though their gaps are 19 and 23% wider. None of those was a one-electron level, or that of a hydroxyl's own search. Shallow forms may ionise in a larger cell. Nothing that this method gives for defects in this film has been checked against measurements. Against six measured amorphous oxides with Sn or Mg, HSE06's gaps were on average 31% too narrow, and HISS's and DD-PBE0's 12 and 15% off (root mean squares). What follows is of the same method in oxides of In, Ga and Zn alone. We found no measured thermodynamic level or formation energy of this defect in an amorphous film, so those and their trends with composition are unchecked. In crystalline ZnO, r²SCAN makes H on an O site a shallow donor, as is observed. Five of hydrogen's harmonic wavenumbers in crystalline ZnO and In₂O₃ were 5.3% from measured ones in r²SCAN (root mean square, with the stretches' anharmonicity taken out), which just misses our bar of 5%. This defect's two were 8% low and 5% high. HSE06's gap of amorphous InGaZnO₄ is 21% under measured ones, and DD-PBE0's and HISS's are 8 to 9% over."], "members": [{"member": "cell 1, site 144 (InSn2)", "note": "Its trapped form is shallow in r²SCAN.", "r²SCAN": 4.41, "HSE06": 4.07, "DD-PBE0": 3.76, "HISS": 4.04, "HSE06, relaxed": 4.0}, {"member": "cell 2, site 89 (In2Sn2)", "note": "Its trapped form is shallow in r²SCAN.", "r²SCAN": 4.44, "HSE06": 4.12, "DD-PBE0": 3.83, "HISS": 4.16, "HSE06, relaxed": 4.08}, {"member": "cell 3, site 137 (In2Sn2)", "r²SCAN": 4.37, "HSE06": 4.17, "DD-PBE0": 3.86, "HISS": 4.32, "HSE06, relaxed": 4.12}, {"member": "cell 4, site 80 (In2Sn2)", "note": "Its trapped form is shallow in r²SCAN.", "r²SCAN": 5.57, "HSE06": 5.1, "DD-PBE0": 4.82, "HISS": 5.13}, {"member": "cell 5, site 84 (In2Sn)", "note": "Its trapped form is shallow in r²SCAN.", "r²SCAN": 4.43, "HSE06": 4.13, "DD-PBE0": 3.84, "HISS": 4.14}, {"member": "cell 6, site 95 (In2Sn)", "note": "Its trapped form is shallow in r²SCAN.", "r²SCAN": 4.55, "HSE06": 4.14, "DD-PBE0": 3.84, "HISS": 4.07, "HSE06, relaxed": 4.07}], "agreement": {"margin": 0.05, "all methods": {"on_each_member's_sign": {"agree": 6, "disagree": 0}, "on_each_pair's_order": {"agree": 5, "disagree": 5, "too_close_to_tell": 5}}, "HSE06 against r²SCAN": {"on_each_member's_sign": {"agree": 6, "disagree": 0}, "on_each_pair's_order": {"agree": 6, "disagree": 0, "too_close_to_tell": 9}, "mean_difference": -0.34, "mean_absolute_difference_as_percent_of_the_mean_size": 7.3, "mean_absolute_difference_in_changes_between_members_as_percent_of_their_mean_size": 26.4}, "DD-PBE0 against r²SCAN": {"on_each_member's_sign": {"agree": 6, "disagree": 0}, "on_each_pair's_order": {"agree": 6, "disagree": 0, "too_close_to_tell": 9}, "mean_difference": -0.637, "mean_absolute_difference_as_percent_of_the_mean_size": 13.8, "mean_absolute_difference_in_changes_between_members_as_percent_of_their_mean_size": 24.9}, "HISS against r²SCAN": {"on_each_member's_sign": {"agree": 6, "disagree": 0}, "on_each_pair's_order": {"agree": 5, "disagree": 5, "too_close_to_tell": 5}, "mean_difference": -0.318, "mean_absolute_difference_as_percent_of_the_mean_size": 6.9, "mean_absolute_difference_in_changes_between_members_as_percent_of_their_mean_size": 42.1}, "HSE06, relaxed against r²SCAN": {"on_each_member's_sign": {"agree": 4, "disagree": 0}, "on_each_pair's_order": {"agree": 1, "disagree": 0, "too_close_to_tell": 5}, "mean_difference": -0.375, "mean_absolute_difference_as_percent_of_the_mean_size": 8.4, "mean_absolute_difference_in_changes_between_members_as_percent_of_their_mean_size": 129.8}}}, {"quantity": "the energy of filling the same site's vacancy from H₂, from charge 0 to +1, for each H and with electrons at the conduction edge, in eV", "methods_and_checks": ["Plane-wave PAW DFT, in periodic amorphous cells of 52 to 72 metal atoms that a learned potential quenched and r²SCAN relaxed. r²SCAN found the structures, and the hybrids are single points there. DD-PBE0 has 1/ε∞ of exact exchange, and HISS is a double range-separated hybrid. \"HSE06, relaxed\" is no single point, but has each structure converged again in HSE06. At each charge DFT relaxed starting structures about the site, and for a full shell that stayed there a learned potential proposed more. The lowest form at the site was taken, which needn't be the lowest in the cell. Where hops were searched, it then settled, step by step, into any lower minimum that it reaches with its electrons kept, either over less than 0.2 eV or, if that minimum is no hop away, by a way no higher than its lowest hop. Values are for the settled form unless they say otherwise. Only forms with the H on metal were searched, and a hydroxyl beside trapped electrons may lie lower, as one did by 1.1 eV in r²SCAN in a cell of amorphous SnO₂. Further electrons count as the defect's if a metal within 4.2 Å of the H has a good share of them, so their trap may be a new bond beside it. Some starts at −1 moved metals, an O or the H by 1 to 3 Å to make room for one, and how fast such a form arises is unknown. The learned potential followed up only the first round of those starts, and only where that gave a new or lower form. A formation energy has the Fermi level at the conduction edge, counts O from ½O₂ and H from ½H₂ at rest, and has Kumagai and Oba's correction for a charge's images. A level (q/q′) is the Fermi level at which those charges tie. Levels are counted from the same method's conduction edge in the perfect cell, with its atoms at rest, so a negative one is in the gap and a positive one in the band. A site that has no such form, as one that traps nothing, has no value. A random sample of defects was repeated, across some tens of amorphous oxides of In or Sn with various other cations. From each method's conduction edge, 136 levels lay on average 0.53 eV higher in r²SCAN than in the RPA with G₀W₀'s edge, and 0.38 higher in HSE06 (20 and 14% of G₀W₀'s gap). DD-PBE0's and HISS's differed from the RPA's by 2 and 4% of it (root mean squares), though their gaps are 19 and 23% wider. None of those was a one-electron level, or that of a hydroxyl's own search. Shallow forms may ionise in a larger cell. Nothing that this method gives for defects in this film has been checked against measurements. Against six measured amorphous oxides with Sn or Mg, HSE06's gaps were on average 31% too narrow, and HISS's and DD-PBE0's 12 and 15% off (root mean squares). What follows is of the same method in oxides of In, Ga and Zn alone. We found no measured thermodynamic level or formation energy of this defect in an amorphous film, so those and their trends with composition are unchecked. In crystalline ZnO, r²SCAN makes H on an O site a shallow donor, as is observed. Five of hydrogen's harmonic wavenumbers in crystalline ZnO and In₂O₃ were 5.3% from measured ones in r²SCAN (root mean square, with the stretches' anharmonicity taken out), which just misses our bar of 5%. This defect's two were 8% low and 5% high. HSE06's gap of amorphous InGaZnO₄ is 21% under measured ones, and DD-PBE0's and HISS's are 8 to 9% over."], "members": [{"member": "cell 1, site 144 (InSn2)", "r²SCAN": -0.52, "HSE06": -0.36, "DD-PBE0": -0.06, "HISS": -0.18, "HSE06, relaxed": -0.3}, {"member": "cell 2, site 89 (In2Sn2)", "r²SCAN": -0.91, "HSE06": -0.86, "DD-PBE0": -0.57, "HISS": -0.86, "HSE06, relaxed": -0.81}, {"member": "cell 3, site 137 (In2Sn2)", "r²SCAN": -0.56, "HSE06": -0.38, "DD-PBE0": -0.08, "HISS": -0.12, "HSE06, relaxed": -0.31}, {"member": "cell 4, site 80 (In2Sn2)", "note": "The bare vacancy is shallow in r²SCAN.", "r²SCAN": -0.93, "HSE06": -0.84, "DD-PBE0": -0.55, "HISS": -0.76}, {"member": "cell 5, site 84 (In2Sn)", "r²SCAN": -0.2, "HSE06": 0.08, "DD-PBE0": 0.39, "HISS": 0.39, "HSE06, relaxed": 0.14}, {"member": "cell 6, site 95 (In2Sn)", "r²SCAN": -0.31, "HSE06": -0.18, "DD-PBE0": 0.13, "HISS": -0.01, "HSE06, relaxed": -0.15}], "agreement": {"margin": 0.05, "all methods": {"on_each_member's_sign": {"agree": 4, "disagree": 2}, "on_each_pair's_order": {"agree": 13, "disagree": 0, "too_close_to_tell": 2}}, "HSE06 against r²SCAN": {"on_each_member's_sign": {"agree": 5, "disagree": 1}, "on_each_pair's_order": {"agree": 13, "disagree": 0, "too_close_to_tell": 2}, "mean_difference": 0.148, "mean_absolute_difference_as_percent_of_the_mean_size": 25.9, "mean_absolute_difference_in_changes_between_members_as_percent_of_their_mean_size": 26.4}, "DD-PBE0 against r²SCAN": {"on_each_member's_sign": {"agree": 4, "disagree": 2}, "on_each_pair's_order": {"agree": 13, "disagree": 0, "too_close_to_tell": 2}, "mean_difference": 0.448, "mean_absolute_difference_as_percent_of_the_mean_size": 78.4, "mean_absolute_difference_in_changes_between_members_as_percent_of_their_mean_size": 28.6}, "HISS against r²SCAN": {"on_each_member's_sign": {"agree": 4, "disagree": 1, "too_close_to_tell": 1}, "on_each_pair's_order": {"agree": 13, "disagree": 0, "too_close_to_tell": 2}, "mean_difference": 0.315, "mean_absolute_difference_as_percent_of_the_mean_size": 55.1, "mean_absolute_difference_in_changes_between_members_as_percent_of_their_mean_size": 64.7}, "HSE06, relaxed against r²SCAN": {"on_each_member's_sign": {"agree": 4, "disagree": 1}, "on_each_pair's_order": {"agree": 9, "disagree": 0, "too_close_to_tell": 1}, "mean_difference": 0.214, "mean_absolute_difference_as_percent_of_the_mean_size": 42.8, "mean_absolute_difference_in_changes_between_members_as_percent_of_their_mean_size": 34.1}}}, {"quantity": "the energy of filling the same site's vacancy from H₂, from charge +2 to +1, for each H and with electrons at the conduction edge, in eV", "methods_and_checks": ["Plane-wave PAW DFT, in periodic amorphous cells of 52 to 72 metal atoms that a learned potential quenched and r²SCAN relaxed. r²SCAN found the structures, and the hybrids are single points there. DD-PBE0 has 1/ε∞ of exact exchange, and HISS is a double range-separated hybrid. \"HSE06, relaxed\" is no single point, but has each structure converged again in HSE06. At each charge DFT relaxed starting structures about the site, and for a full shell that stayed there a learned potential proposed more. The lowest form at the site was taken, which needn't be the lowest in the cell. Where hops were searched, it then settled, step by step, into any lower minimum that it reaches with its electrons kept, either over less than 0.2 eV or, if that minimum is no hop away, by a way no higher than its lowest hop. Values are for the settled form unless they say otherwise. Only forms with the H on metal were searched, and a hydroxyl beside trapped electrons may lie lower, as one did by 1.1 eV in r²SCAN in a cell of amorphous SnO₂. Further electrons count as the defect's if a metal within 4.2 Å of the H has a good share of them, so their trap may be a new bond beside it. Some starts at −1 moved metals, an O or the H by 1 to 3 Å to make room for one, and how fast such a form arises is unknown. The learned potential followed up only the first round of those starts, and only where that gave a new or lower form. A formation energy has the Fermi level at the conduction edge, counts O from ½O₂ and H from ½H₂ at rest, and has Kumagai and Oba's correction for a charge's images. A level (q/q′) is the Fermi level at which those charges tie. Levels are counted from the same method's conduction edge in the perfect cell, with its atoms at rest, so a negative one is in the gap and a positive one in the band. A site that has no such form, as one that traps nothing, has no value. A random sample of defects was repeated, across some tens of amorphous oxides of In or Sn with various other cations. From each method's conduction edge, 136 levels lay on average 0.53 eV higher in r²SCAN than in the RPA with G₀W₀'s edge, and 0.38 higher in HSE06 (20 and 14% of G₀W₀'s gap). DD-PBE0's and HISS's differed from the RPA's by 2 and 4% of it (root mean squares), though their gaps are 19 and 23% wider. None of those was a one-electron level, or that of a hydroxyl's own search. Shallow forms may ionise in a larger cell. Nothing that this method gives for defects in this film has been checked against measurements. Against six measured amorphous oxides with Sn or Mg, HSE06's gaps were on average 31% too narrow, and HISS's and DD-PBE0's 12 and 15% off (root mean squares). What follows is of the same method in oxides of In, Ga and Zn alone. We found no measured thermodynamic level or formation energy of this defect in an amorphous film, so those and their trends with composition are unchecked. In crystalline ZnO, r²SCAN makes H on an O site a shallow donor, as is observed. Five of hydrogen's harmonic wavenumbers in crystalline ZnO and In₂O₃ were 5.3% from measured ones in r²SCAN (root mean square, with the stretches' anharmonicity taken out), which just misses our bar of 5%. This defect's two were 8% low and 5% high. HSE06's gap of amorphous InGaZnO₄ is 21% under measured ones, and DD-PBE0's and HISS's are 8 to 9% over."], "members": [{"member": "cell 1, site 144 (InSn2)", "r²SCAN": 0.29, "HSE06": 0.04, "DD-PBE0": -0.29, "HISS": -0.68, "HSE06, relaxed": 0.03}, {"member": "cell 2, site 89 (In2Sn2)", "r²SCAN": -0.06, "HSE06": -0.12, "DD-PBE0": -0.45, "HISS": -0.57, "HSE06, relaxed": -0.14}, {"member": "cell 3, site 137 (In2Sn2)", "r²SCAN": -0.25, "HSE06": -0.47, "DD-PBE0": -0.79, "HISS": -1.07, "HSE06, relaxed": -0.5}, {"member": "cell 4, site 80 (In2Sn2)", "r²SCAN": -0.03, "HSE06": -0.11, "DD-PBE0": -0.44, "HISS": -0.54, "HSE06, relaxed": -0.14}, {"member": "cell 5, site 84 (In2Sn)", "r²SCAN": 0.3, "HSE06": 0.08, "DD-PBE0": -0.24, "HISS": -0.51, "HSE06, relaxed": 0.04}, {"member": "cell 6, site 95 (In2Sn)", "r²SCAN": -0.79, "HSE06": -0.88, "DD-PBE0": -1.21, "HISS": -1.39, "HSE06, relaxed": -0.88}], "agreement": {"margin": 0.05, "all methods": {"on_each_member's_sign": {"agree": 3, "disagree": 2, "too_close_to_tell": 1}, "on_each_pair's_order": {"agree": 10, "disagree": 2, "too_close_to_tell": 3}}, "HSE06 against r²SCAN": {"on_each_member's_sign": {"agree": 4, "disagree": 0, "too_close_to_tell": 2}, "on_each_pair's_order": {"agree": 13, "disagree": 0, "too_close_to_tell": 2}, "mean_difference": -0.153, "mean_absolute_difference_as_percent_of_the_mean_size": 53.5, "mean_absolute_difference_in_changes_between_members_as_percent_of_their_mean_size": 21.1}, "DD-PBE0 against r²SCAN": {"on_each_member's_sign": {"agree": 3, "disagree": 2, "too_close_to_tell": 1}, "on_each_pair's_order": {"agree": 13, "disagree": 0, "too_close_to_tell": 2}, "mean_difference": -0.48, "mean_absolute_difference_as_percent_of_the_mean_size": 167.4, "mean_absolute_difference_in_changes_between_members_as_percent_of_their_mean_size": 20.6}, "HISS against r²SCAN": {"on_each_member's_sign": {"agree": 3, "disagree": 2, "too_close_to_tell": 1}, "on_each_pair's_order": {"agree": 10, "disagree": 2, "too_close_to_tell": 3}, "mean_difference": -0.703, "mean_absolute_difference_as_percent_of_the_mean_size": 245.3, "mean_absolute_difference_in_changes_between_members_as_percent_of_their_mean_size": 48.5}, "HSE06, relaxed against r²SCAN": {"on_each_member's_sign": {"agree": 3, "disagree": 0, "too_close_to_tell": 3}, "on_each_pair's_order": {"agree": 13, "disagree": 0, "too_close_to_tell": 2}, "mean_difference": -0.175, "mean_absolute_difference_as_percent_of_the_mean_size": 61.0, "mean_absolute_difference_in_changes_between_members_as_percent_of_their_mean_size": 21.8}}}, {"quantity": "the barrier of the lowest hop found at charge +1 (from H on metal to a hydroxyl), in eV", "methods_and_checks": ["Plane-wave PAW DFT, in periodic amorphous cells of 52 to 72 metal atoms that a learned potential quenched and r²SCAN relaxed. r²SCAN found the structures, and the hybrids are single points there. DD-PBE0 has 1/ε∞ of exact exchange, and HISS is a double range-separated hybrid. \"HSE06, relaxed\" is no single point, but has each structure converged again in HSE06. At each charge DFT relaxed starting structures about the site, and for a full shell that stayed there a learned potential proposed more. The lowest form at the site was taken, which needn't be the lowest in the cell. Where hops were searched, it then settled, step by step, into any lower minimum that it reaches with its electrons kept, either over less than 0.2 eV or, if that minimum is no hop away, by a way no higher than its lowest hop. Values are for the settled form unless they say otherwise. Only forms with the H on metal were searched, and a hydroxyl beside trapped electrons may lie lower, as one did by 1.1 eV in r²SCAN in a cell of amorphous SnO₂. Further electrons count as the defect's if a metal within 4.2 Å of the H has a good share of them, so their trap may be a new bond beside it. Some starts at −1 moved metals, an O or the H by 1 to 3 Å to make room for one, and how fast such a form arises is unknown. The learned potential followed up only the first round of those starts, and only where that gave a new or lower form. A hop moves an O or H by over 1.5 Å to another site, or changes what an H is bonded to. It keeps any trapped electrons at every minimum and saddle on its way, and in r²SCAN has a barrier back of at least 0.15 eV. Its barrier is r²SCAN's highest saddle over the start, with no zero-point energy or correction for images. Where it has several, those within 0.1 eV of that one were tested too, and some lower ones, as where its prefactor is large. Its rate adds the waiting time over any of them that lengthens the wait by a quarter or more in some method. An untested one may still be the slowest. A rate is along that one way, and counts no time in any minimum but the start. A hop's end may fall further. A single hop may be undone, so these aren't the activation energies of diffusion. A hop is a site's lowest of its sort in r²SCAN, even where the defect would sooner ionise. A site has no value where none of that sort was converged, and may have none where its search suggests a lower one, so those that have one needn't be typical. Nor has it one in a method in which the hop is shallow, with a filled level at its start or a counted saddle over the conduction edge or within 0.3 eV of it. A random sample of defects was repeated, across some tens of amorphous oxides of In or Sn with various other cations. Against the RPA at the same structures, 227 barriers differed by 14% of their mean in r²SCAN, 8% in HSE06, 7% in DD-PBE0 and 18% in HISS (root mean squares). On average r²SCAN's were 7% lower, and HISS's 7% higher. The following tests are of the same methods in amorphous In–Ga–Zn oxides, and not in this film. Converged again in cells eight times as large, in r²SCAN at the lower cutoff, 61 barriers moved by 0.10 eV (root mean square; 12% of their mean), and most where the defect rearranges the film widely. Nine more had saddles whose filled level lay over r²SCAN's conduction edge or within 0.3 eV of it, and at least four of those ionised. Even with their electrons kept at the defect, the nine fell by 25% on average (17% in HSE06 at those structures), and two by over 75%. Nothing that this method gives for defects in this film has been checked against measurements. Against six measured amorphous oxides with Sn or Mg, HSE06's gaps were on average 31% too narrow, and HISS's and DD-PBE0's 12 and 15% off (root mean squares). What follows is of the same method in oxides of In, Ga and Zn alone. We found no measured barrier or rate that is known to be this defect's, so these values are unchecked. Models of films' anneals and transistors' drift that were built on like calculations have missed their tests against measurements."], "members": [{"member": "cell 1, site 144 (InSn2)", "r²SCAN": 0.69, "HSE06": 0.78, "DD-PBE0": 0.79, "HISS": 1.02, "HSE06, relaxed": 0.77}, {"member": "cell 2, site 89 (In2Sn2)", "r²SCAN": 1.0, "HSE06": 1.08, "DD-PBE0": 1.1, "HISS": 1.4, "HSE06, relaxed": 1.09}, {"member": "cell 3, site 137 (In2Sn2)", "r²SCAN": 0.85, "HSE06": 0.88, "DD-PBE0": 0.9, "HISS": 1.07, "HSE06, relaxed": 0.89}, {"member": "cell 4, site 80 (In2Sn2)", "r²SCAN": 0.98, "HSE06": 0.98, "DD-PBE0": 0.99, "HISS": 1.09, "HSE06, relaxed": 0.91}, {"member": "cell 5, site 84 (In2Sn)", "r²SCAN": 0.73, "HSE06": 0.73, "DD-PBE0": 0.74, "HISS": 0.89, "HSE06, relaxed": 0.73}, {"member": "cell 6, site 95 (In2Sn)", "r²SCAN": 0.51, "HSE06": 0.54, "DD-PBE0": 0.55, "HISS": 0.71, "HSE06, relaxed": 0.56}], "agreement": {"margin": 0.05, "all methods": {"on_each_member's_sign": {"agree": 6, "disagree": 0}, "on_each_pair's_order": {"agree": 11, "disagree": 0, "too_close_to_tell": 4}}, "HSE06 against r²SCAN": {"on_each_member's_sign": {"agree": 6, "disagree": 0}, "on_each_pair's_order": {"agree": 13, "disagree": 0, "too_close_to_tell": 2}, "mean_difference": 0.0383, "mean_absolute_difference_as_percent_of_the_mean_size": 4.8, "mean_absolute_difference_in_changes_between_members_as_percent_of_their_mean_size": 20.1}, "DD-PBE0 against r²SCAN": {"on_each_member's_sign": {"agree": 6, "disagree": 0}, "on_each_pair's_order": {"agree": 13, "disagree": 0, "too_close_to_tell": 2}, "mean_difference": 0.0517, "mean_absolute_difference_as_percent_of_the_mean_size": 6.5, "mean_absolute_difference_in_changes_between_members_as_percent_of_their_mean_size": 21.2}, "HISS against r²SCAN": {"on_each_member's_sign": {"agree": 6, "disagree": 0}, "on_each_pair's_order": {"agree": 11, "disagree": 0, "too_close_to_tell": 4}, "mean_difference": 0.237, "mean_absolute_difference_as_percent_of_the_mean_size": 29.8, "mean_absolute_difference_in_changes_between_members_as_percent_of_their_mean_size": 57.6}, "HSE06, relaxed against r²SCAN": {"on_each_member's_sign": {"agree": 6, "disagree": 0}, "on_each_pair's_order": {"agree": 12, "disagree": 0, "too_close_to_tell": 3}, "mean_difference": 0.0317, "mean_absolute_difference_as_percent_of_the_mean_size": 6.9, "mean_absolute_difference_in_changes_between_members_as_percent_of_their_mean_size": 30.5}}}]}